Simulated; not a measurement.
{"formula": "InSn2Sb", "space_group": "I-42d", "property": "Mössbauer parameters", "of": {"nucleus": "119Sn"}, "method": {"name": "r²SCAN+rVV10", "program": "dft", "known_error": "In our tests its isomer shifts missed 27 measured ones by 0.12 mm/s on average, and its splittings were typically a quarter off, and too large for tin(II)."}, "notes": ["The parameters are for atoms at rest. Velocities are for the γ ray of 23.87 keV. The splitting has the sign of eQVzz, for the excited level's tabulated quadrupole moment Q of −132 mb (Stone, IAEA, INDC(NDS)-0833, 2021).", "The isomer shift is against CaSnO₃ or SnO₂, from the density at the nucleus by a straight line that is fitted to the measured shifts of 27 sites. How well it ranks similar crystals hasn't been tested.", "Spin–orbit coupling is left out, which can move the gradients at and beside In, Sn and Sb. In our tests it moved some heavy elements' by next to nothing, and Bi's in Bi₂Se₃ by over half."], "caution": "The crystal's structure or ground state is in some doubt; see the notes after the results.", "structure": {"cell": {"a": 6.555, "c": 13.112}, "sites": [["In", "4a", 0, 0, 0], ["Sn", "8d", 0.2428, 0.25, 0.125], ["Sb", "4b", 0, 0, 0.5]], "relaxed_in": "r²SCAN+rVV10", "starting_structure": "a calculated one from the Alexandria database"}, "values": {"sites": {"Sn": {"isomer_shift_mm_per_s": 2.16, "quadrupole_splitting_mm_per_s": 1.88, "Vzz_1e21_V_per_m2": -21.5, "asymmetry": 0.58, "Vzz_axis": "at 35° to its shortest bond (to In)"}}}, "ground_state": {"method": "r²SCAN+rVV10", "program": "dft", "energy_above_hull_meV_per_atom": 114, "magnetic_order": "none"}, "notes_on_the_results": {"notes": ["By Löwdin's projections, Sn's valence shell holds 1.39 s and 2.55 p electrons, of which the p orbital along the axis of Vzz holds 1.02 electrons, and the two across it 0.76 each on average. These counts move charge from anions to cations, so they compare only between sites with like neighbours, and to about 0.03 electron. In our tests such counts followed large changes of a gradient, but not always those of about 10%. In a few test crystals an s electron was worth about +3.6 mm/s of shift, and a p electron −0.4.", "The remaining notes are on the crystal's structure and ground state.", "The ground state's bands, in r²SCAN+rVV10, touch or overlap only slightly, and that functional can close a real gap."]}, "run_times": {"this_property": ["r²SCAN+rVV10 single point with electric field gradients, 2 runs (8 atoms): 16 s (800 k-points) and 22 s (1,600 k-points) on 16 vCPUs (AMD EPYC).", "r²SCAN+rVV10 single point (8 atoms, 392 k-points): 33 s on 4 vCPUs (AMD EPYC).", "Together these used 12 vCPU-minutes."]}}